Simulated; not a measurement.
{"formula": "YNiCu2", "space_group": "R3m", "property": "Bader charges", "method": {"name": "r²SCAN, with Bader's analysis of the density", "program": "our DFT code", "known_error": "In our tests on over 100 crystals, our DFT code's and VASP's mean charges of an element differed by 0.01 e in the median, and by about 0.3 e at most, in perchlorates, where our DFT code's match a calculation with all the electrons."}, "notes": ["Sites are numbered by element in the order of the structure's list, and are given only where an element's atoms differ by 0.05 e or more.", "A Bader charge is not an oxidation state: in a salt it's usually smaller, and in an alloy it also counts how the atoms share the space.", "Our own script averages the atoms' charges, and gives any maximum of the density on a bond between two like atoms of a non-metal or metalloid to those atoms.", "Electrons between the atoms, as in an electride, count as an atom's unless the density has a maximum there."], "structure": {"cell": {"a": 4.078, "c": 13.613}, "sites": [["Y", "3a", 0, 0, 0], ["Ni", "3a", 0, 0, 0.2023], ["Cu", "3a", 0, 0, 0.5088], ["Cu", "3a", 0, 0, 0.7987]], "relaxed_in": "r²SCAN", "starting_structure": "a calculated one from the Alexandria database"}, "values": {"mean_charges_e": {"Y": 1.69, "Ni": -0.73, "Cu": -0.48}, "charges_of_unlike_sites_e": {"Cu1": -0.37, "Cu2": -0.59}, "mean_basin_volumes_Å3": {"Y": 16.0, "Ni": 16.9, "Cu": 16.2}}, "ground_state": {"method": "r²SCAN", "program": "our DFT code", "energy_above_hull_meV_per_atom": 69, "magnetic_order": "none"}, "notes_on_the_results": {"notes": ["The remaining notes are on the crystal's structure and ground state.", "Another structure of this formula, one from Alexandria in space group Cmcm, lies 26 meV per atom below the crystal."]}, "run_times": {"this_property": ["Our DFT code, r²SCAN single point with Bader charges (4 atoms, 3,584 k-points): 47 s on 4 vCPUs (AMD EPYC)."]}}